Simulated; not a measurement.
{"formula": "NaNiO2", "space_group": "C2/m", "property": "relaxed structure and ground state", "method": {"name": "optB88-vdW", "program": "VASP 6.6.1", "in_general": "The crystal is relaxed with density functional theory in VASP, a plane-wave PAW code, using optB88-vdW, a nonlocal van der Waals functional, with spin. DFT starts from a learned potential's guess (PET-MAD or PET-OMat) where that lies near the starting structure, and from the starting structure too where the guess goes far. A few collinear magnetic orders are tried wherever a moment survives, and the relaxation keeps the starting symmetry unless such an order lowers it. All this is at 0 K, for perfectly ordered crystals, without zero-point energy, spin–orbit coupling or a Hubbard U. VASP gives the energies, forces and stresses, and our own optimiser moves the atoms and the cell, with the stress corrected for the finite cutoff.", "caveats": ["This functional's exchange is a GGA's, which makes a magnetic insulator's gap far too narrow, or closes it. In our test rev-vdW-DF2 gave NiCl₂ 1.0 eV, where HSE06 gave 4.2.", "The ground state's runs didn't search the filling of the open d or f shell, so a state of lower energy, perhaps with a gap, may have been missed."]}, "notes": ["This functional's exchange is a GGA's, which makes a magnetic insulator's gap far too narrow, or closes it. In our test rev-vdW-DF2 gave NiCl₂ 1.0 eV, where HSE06 gave 4.2."], "caution": "Some of these results are doubtful; see the notes after them.", "structure": {"cell": {"a": 5.424, "b": 2.853, "c": 5.558, "beta": 111.2}, "sites": [["Na", "2a", 0, 0, 0], ["Ni", "2d", 0, 0.5, 0.5], ["O", "4i", 0.2128, 0, 0.6973]], "relaxed_in": "optB88-vdW", "starting_structure": "a measured one from the Crystallography Open Database", "before_relaxation": {"space_group": "C2/m", "cell": {"a": 5.33, "b": 2.86, "c": 5.59, "beta": 110.5}, "sites": [["Na", "2a", 0, 0, 0], ["Ni", "2d", 0, 0.5, 0.5], ["O", "4i", 0.222, 0, 0.705]]}}, "values": {"volume_Å3_per_atom": 10.03, "density_g_per_cm3": 4.71, "formation_energy_eV_per_atom": -1.363, "band_gap_eV": 0.0, "magnetic_order": "ferromagnetic", "net_spin_moment_μB_per_formula_unit": 1.0, "largest_atomic_spin_moment_μB": 0.7}, "measured": ["Measured at an unlisted temperature: a = 5.330 Å, b = 2.860 Å, c = 5.590 Å and β = 110.50° (Dyer et al., Journal of the American Chemical Society 76, 1499, 1954; COD 4124638). The relaxed volume is 0.5% larger. In the measured cell, the relaxed fractional coordinates put every atom within 0.06 Å of its measured place."], "notes_on_the_results": {"notes": ["Relaxed NaNiO₂: space group C2/m, 4 atoms in the primitive cell, 10.03 Å³ per atom, 4.71 g/cm³", "Neighbours: Na has 6 O (4 at 2.32 and 2 at 2.36 Å) [NaO₆ octahedron, angles 76 to 104°]. Ni has 6 O (4 at 1.91 and 2 at 2.21 Å) [NiO₆ octahedron, uneven bonds, angles 83 to 97°]. O has 3 Ni (2 at 1.91 and 1 at 2.21 Å, the nearest two 97° apart) and 3 Na (2 at 2.32 and 1 at 2.36 Å). The shortest Na–Na distance is 2.85 Å, Ni–Ni 2.85 Å and Na–Ni 3.10 Å.", "Formation energy: −1.363 eV per atom, from bcc Na (space group Im-3m), ferromagnetic fcc Ni (space group Fm-3m) and O₂ molecules.", "Magnetism: undecided, since the lowest states are too close to rank with confidence. One has opposed spins and no net moment, and the results here are for another, which is ferromagnetic, with a net moment of 1.00 μB per formula unit (μ₀M = 0.291 T). The moments within atomic spheres, whose radii are about 0.4 of each atom's shortest bond and so grow with it, are Ni 0.70, O 0.12 μB.", "No state is clearly lower than this one, of those found from 12 collinear starts. On the structure relaxed from parallel spins, rougher runs with fewer k-points give the states these energies in meV per Ni, by the share of Ni–Ni pairs that are opposed: none at 2.85 Å, half at 3.06 Å and 2/3 at 5.42 Å, −1.1; none at 2.85 Å, none at 3.06 Å and 2/3 at 5.42 Å, −1.0; none at 2.85 Å, none at 3.06 Å and 1/3 at 5.42 Å, −0.5; parallel, 0; all at 2.85 Å, half at 3.06 Å and 1/3 at 5.42 Å, +3.7. With each relaxed and with the full k-points, the best other state lies 0.7 meV per Ni lower. That is within these runs' error, and here parallel spins are shown. The gap depends on the order: in optB88-vdW and on the same k-points, the other state, with opposed spins and no net moment, has a gap of 0.25 eV. The list leaves out further states, from +1.5 up.", "Band gap (optB88-vdW): none, as the valence and conduction bands overlap, by at least 0.03 eV. The density of states at the Fermi level, averaged over about 0.1 eV, is 0.04 per eV per atom. Its spin polarisation is 100%, in favour of the majority spin. It is a half-metal: the minority spin has a gap of 0.83 eV, with the Fermi level 0.60 eV above the gap's lower edge."]}, "run_times": {"this_calculation": ["VASP, optB88-vdW single point, 16 runs: from 18 s (4 atoms, 375 k-points, light settings) to 1.8 min (8 atoms, 200 k-points, spin-polarised, light settings) on 16 vCPUs, summing to 14 min.", "VASP, optB88-vdW single point, 6 runs (16 atoms, spin-polarised): from 94 s (100 k-points, light settings) to 14 min (700 k-points) on 32 vCPUs (AMD EPYC), summing to 25 min.", "The learned potential PET-OMat, finite-difference Hessian to precondition DFT's relaxation, 3 runs: from 9 s (4 atoms) to 11 s (16 atoms) on 4 vCPUs (AMD EPYC), summing to 30 s.", "VASP, optB88-vdW relaxation, 2 runs (4 atoms, spin-polarised, 3 steps): 2.0 min (240 k-points) and 11 min (2,800 k-points) on 16 vCPUs.", "VASP, optB88-vdW relaxation (16 atoms, 700 k-points, spin-polarised, 3 steps): 34 min on 32 vCPUs (AMD EPYC).", "VASP, optB88-vdW single point with band energies (4 atoms, 2,800 k-points, bands at 3,388 k-points, spin-polarised): 9.4 min on 16 vCPUs (AMD EPYC).", "Together these used 42 vCPU-hours."]}}